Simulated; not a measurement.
{"formula": "YAgUS4", "space_group": "Imma", "property": "orbital make-up of the electronic states", "method": {"name": "r²SCAN+rVV10, with Löwdin's projections of the states", "program": "our DFT code", "known_error": "In our tests on 61 crystals, our DFT code and VASP agreed within 0.05 eV on a centre and 1 point on a share nine times in ten, but another choice of orbitals often changes a share by 10 to 60% of itself, and typically moves a centre by 0.1 eV, or by 0.3 for an early metal's d and 0.7 for a metal's p."}, "notes": ["Our DFT code projects the states on free atoms' orbitals, made orthogonal by Löwdin's method, and our own script averages over energy, so counts and shares are approximate.", "A shell's centre is the mean energy of the middle 80% of its filled states, over all its element's atoms, and its marks are the means around their 10% and 90% points. Its count includes its share of the bonds, so a formally empty shell has one too.", "Energies are from the Fermi level, and states are counted down to −12 eV, or −17 for Y 4d, U 6d and S 3p. A shell may have gaps between its marks, so its centre is a mean and needn't be a level. Weight in a distant band can pull a mark far out, and the centre too.", "In reality the 5f states of U are much changed by spin–orbit coupling and by correlation, which are left out, so their figures are only a rough guide.", "Densities of states are of both spins, and are converged to about 5%, except beside narrow peaks and in dips. Those at the Fermi level are averaged over about 0.1 eV, so beside a steep edge they take in its tail.", "The rest of the states lies in shells that aren't named, such as most elements' outer s, or in no orbital, as between the atoms. Most metals' empty p shells aren't projected on, so their neighbours' counts and shares take in part of that weight.", "The d shells of Y and U are wide enough to take in part of the neighbours' states, so their weight in the filled states and at the Fermi level can be too high.", "The remaining notes are on the crystal's structure and ground state.", "A partly filled 5f shell has several states in r²SCAN, and a calculation can end in one that is up to 0.1 eV per atom above the lowest, with another gap and another ranking of the magnetic orders.", "The ground state's moments on uranium are the spins alone, without the orbital moments that spin–orbit coupling brings. The real moments on uranium, and their order, may be quite different, or they may vanish.", "r²SCAN puts the filled 5f levels of uranium too high and the empty ones too low, which can close a gap, and then makes its magnetic order unreliable.", "r²SCAN+rVV10 can give a metal moments that are too large, or that the real one lacks, and can choose the wrong order."], "caution": "The crystal's structure or ground state is in some doubt; see the notes after the results.", "values": {"filled_shells": {"Ag 4d": {"electrons_per_atom": 9.8, "centre_eV": -3.98, "lower_mark_eV": -5.0, "upper_mark_eV": -2.2}, "Y 4d": {"electrons_per_atom": 1.7, "centre_eV": null, "lower_mark_eV": null, "upper_mark_eV": -2.3}, "U 6d": {"electrons_per_atom": 2.3, "centre_eV": null, "lower_mark_eV": null, "upper_mark_eV": -2.6}, "U 5f": {"electrons_per_atom": 2.8, "centre_eV": -1.43, "lower_mark_eV": -3.3, "upper_mark_eV": -0.5}, "S 3p": {"electrons_per_atom": 4.6, "centre_eV": -3.59, "lower_mark_eV": -5.1, "upper_mark_eV": -2.1}}, "states_at_the_fermi_level_per_eV_per_atom": 0.089, "mean_states_per_eV_per_atom_in_ranges_from_the_fermi_level": {"−1.5 to 0 eV": 0.19, "−0.3 to 0 eV": 0.087, "0 to 0.3 eV": 0.43, "0 to 1.5 eV": 0.92}, "shares_at_the_fermi_level_percent": {"U 5f": 75, "Y 4d": 11, "S 3p": 9, "U 6d": 3, "the rest": 2}, "states_at_the_fermi_level_per_eV_per_atom_of_its_element": {"Ag 4d": 0.003, "Y 4d": 0.067, "U 6d": 0.019, "U 5f": 0.46, "S 3p": 0.014}}, "structure": {"cell": {"a": 7.819, "b": 8.082, "c": 11.168}, "sites": [["Ag", "4e", 0, 0.25, 0.6326], ["Y", "4c", 0.25, 0.25, 0.25], ["U", "4a", 0, 0, 0], ["S", "8h", 0, 0.0153, 0.2408], ["S", "8i", 0.2332, 0.25, 0.0054]], "relaxed_in": "r²SCAN+rVV10", "starting_structure": "a calculated one from the Alexandria database"}, "ground_state": {"method": "r²SCAN+rVV10", "program": "our DFT code", "energy_above_hull_meV_per_atom": 37, "magnetic_order": "ferromagnetic", "kind_of_order_is_decided_in_this_method": false}, "notes_on_the_results": {"notes": ["Part of Y 4d lies far down, among the s bands, which pull its lower mark down to −12.7 eV, and can pull its centre too, which comes out at −4.56 eV, so neither is given as a value.", "Part of U 6d lies far down, among the s bands, which pull its lower mark down to −13.4 eV, and can pull its centre too, which comes out at −5.46 eV, so neither is given as a value.", "Within 1.5 eV of the Fermi level the density of states, per eV and atom and averaged over about 0.1 eV, is highest (2.20) at +1.30 eV. Unaveraged, it is under 0.002, as in a gap or a very light band, from about −1.64 to −1.09 eV.", "The remaining notes are on the crystal's structure and ground state.", "The magnetic order is undecided, since the lowest states are too close to rank with confidence.", "The ground state's bands, in r²SCAN+rVV10, touch or overlap only slightly, and that functional can close a real gap."]}, "run_times": {"this_property": ["Our DFT code, r²SCAN+rVV10 single point with density of states (14 atoms, 6×6×6 k-mesh, 10×10×10 k-mesh for the density of states, spin-polarised): 3.0 min on 16 vCPUs (Intel Xeon)."]}}